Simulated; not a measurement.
{"material": "amorphous Si₅₅B₄₅ oxynitride with 55% N", "nominal_atomic_percent": {"B": 18.81, "N": 32.01, "O": 26.19, "Si": 22.99}, "how_its_cells_were_made": "The learned potential PET-MAD-S 1.6 cooled 6 melts of about 102 atoms (starting temperature 3700 to 4000 K) at 100 to 110 K/ps, with its pressure corrected to DFT's, to 45% of their starting temperature, and then to 300 K in a few ps. VASP, in r²SCAN+rVV10 without spin, then relaxed each glass's atoms and volume at 0 K. Springs kept the hot anions from pairing. So fast a quench leaves more disorder than a real glass has, and the composition may really crystallise or unmix.", "caution": "Some of these results are doubtful; see the notes after them.", "cell": "Number 3 of 6. One cell's values scatter about the glass's.", "atoms_in_the_cell": {"B": 19, "N": 33, "O": 27, "Si": 24}, "structure": {"method": "A learned potential's quench, last relaxed in r²SCAN+rVV10 by our DFT code.", "cubic_cell_side_angstrom": 10.786, "positions_angstrom": {"B": [[0.46, 8.01, 3.52], [8.62, 5.59, 0.56], [3.93, 4.19, 5.44], [9.8, 7.09, 7.43], [7.31, 2.59, 6.24], [3.5, 2.53, 9.81], [10.63, 3.54, 4.89], [6.35, 5.31, 1.13], [1.66, 3.96, 9.37], [3.19, 7.79, 6.85], [5.92, 10.01, 1.06], [8.73, 10.58, 8.67], [0.92, 3.47, 7.29], [6.37, 6.2, 3.59], [0.05, 10.74, 10.11], [5.4, 0.92, 6.17], [6.9, 7.71, 0.65], [1.8, 4.35, 1.76], [10.35, 5.2, 9.11]], "N": [[8.99, 6.79, 6.32], [3.05, 4.16, 2.4], [5.69, 5.28, 2.49], [7.56, 5.68, 4.1], [0.17, 7.86, 4.75], [3.06, 1.17, 9.51], [9.73, 5.12, 10.41], [7.95, 0.15, 7.67], [3.23, 3.01, 4.91], [4.0, 0.62, 6.04], [4.09, 5.39, 4.68], [8.79, 9.67, 5.24], [4.21, 9.74, 3.37], [2.6, 1.3, 2.73], [5.64, 7.35, 4.01], [0.77, 8.3, 2.22], [6.11, 1.96, 6.94], [6.11, 10.64, 5.5], [9.31, 10.37, 9.85], [9.51, 4.36, 4.6], [4.75, 0.09, 0.88], [7.26, 6.29, 0.66], [4.06, 8.47, 5.87], [9.13, 5.06, 1.83], [0.56, 4.21, 8.58], [3.45, 7.06, 2.4], [0.89, 9.47, 9.66], [1.2, 5.65, 1.56], [2.74, 3.7, 9.99], [7.42, 4.05, 6.42], [6.36, 3.96, 0.65], [5.89, 8.53, 1.39], [1.87, 2.37, 7.34]], "O": [[7.29, 2.32, 9.35], [1.6, 0.82, 5.14], [0.35, 3.85, 6.14], [5.04, 2.47, 2.87], [6.06, 6.25, 6.48], [0.24, 0.15, 0.71], [0.79, 3.43, 1.37], [5.67, 0.15, 9.03], [3.61, 6.51, 6.89], [7.72, 8.37, 10.55], [4.56, 4.07, 6.66], [8.11, 1.69, 5.58], [2.09, 8.11, 7.58], [2.27, 7.5, 0.01], [0.16, 0.01, 3.2], [6.09, 4.65, 8.76], [10.31, 8.46, 7.33], [0.31, 1.17, 9.35], [2.47, 9.8, 1.17], [10.16, 6.37, 8.47], [7.54, 3.19, 2.97], [3.69, 9.4, 9.65], [9.25, 9.38, 1.65], [1.41, 10.61, 7.45], [4.86, 2.55, 9.93], [0.32, 2.65, 3.94], [7.11, 10.63, 0.78]], "Si": [[4.75, 6.83, 5.6], [3.93, 5.52, 3.0], [1.95, 7.17, 1.55], [4.52, 9.95, 5.14], [8.38, 5.32, 5.58], [1.66, 1.09, 8.49], [5.97, 4.75, 7.13], [3.44, 2.7, 3.22], [10.62, 4.74, 1.07], [8.39, 9.72, 0.34], [0.98, 9.15, 7.99], [3.5, 10.7, 2.08], [4.32, 0.1, 9.95], [9.59, 8.32, 5.57], [8.5, 4.5, 3.27], [6.13, 3.47, 2.27], [6.69, 1.18, 8.34], [1.09, 1.21, 3.68], [2.69, 1.72, 5.93], [0.0, 9.88, 1.88], [4.79, 8.19, 2.77], [2.33, 9.08, 10.46], [7.8, 0.02, 5.83], [6.19, 3.43, 9.83]]}}, "density": {"method": "The volume that VASP's r²SCAN+rVV10 gave after the learned potential's quench.", "known_error": "It was 4% from the measured density (root mean square) in 45 oxide glasses and dense films.", "g_per_cm3": 2.35}, "thermal_conductivity": {"method": "Calculated by the harmonic theory of Allen and Feldman, in r²SCAN+rVV10 without spin, by our plane-wave PAW DFT code. That relaxed the cell's atoms again at its volume, to 0.003 eV/Å, and found its force constants by perturbation theory, at 500 eV and Γ. They were interpolated to 4×4×4 wavevectors, with the long-ranged forces of the Born charges. A mode's diffusivity sums its couplings to the others by the heat flux, and we gave that sum's delta function a Gaussian's standard deviation of 1.9 meV, which is four spacings of the lower half of the modes. The modes have Bose–Einstein statistics, and the structure is frozen at every temperature. Anharmonicity, the long free paths of sound waves, any electrons' heat and a film's interfaces are left out.", "known_error": "It usually reads low, and it failed its check on films. For about 55 bulk oxide glasses at room temperature, it gave a median 0.8 of the measured value, and 0.65 to 1.1 for eight in ten. About a quarter of those were measured as diffusivities, which we multiplied by our own heat capacities. For 19 oxide and nitride films the median was 0.8 too, but that range was 0.5 to 1.6, and it predicted the changes between one laboratory's films no better than assuming none. In–Zn and In–Ga–Zn oxides read 0.45 to 0.75, and no oxide of Hf or Zr could be checked. Other temperatures are nearly unchecked, and the cold values can be much lower still, as Si₃N₄'s was at 100 K.", "at_300_k_w_per_m_k": 0.96, "along_x_y_and_z_at_300_k_w_per_m_k": [1.01, 0.871, 1.0], "by_temperature_w_per_m_k": {"100 K": 0.384, "150 K": 0.589, "200 K": 0.747, "250 K": 0.867, "300 K": 0.96, "400 K": 1.09, "500 K": 1.17, "600 K": 1.23}}, "dielectric_response": {"method": "Perturbation theory in r²SCAN+rVV10 by our DFT code, on a shifted 2×2×2 mesh, with the ions' part from the harmonic modes at Γ. One soft mode can dominate that part in a cell.", "known_error": "These weren't themselves checked against measurements. In 356 oxide cells both constants were a median 2% above those of a method in VASP, whose static constant erred by about 25% against measured oxides. That one was 1.6 to 1.8 times too high for five of nine films with much La or Zr, and only 0.4 to 0.6 of the four highest measured constants, those of Nb₂O₅, SrTa₂O₆, LaLuO₃ and a bismuth borate.", "electronic_dielectric_constant": 2.95, "static_dielectric_constant": 5.27, "mean_born_charges_e": {"B": 2.04, "N": -2.09, "O": -1.75, "Si": 3.23}}, "notes_on_the_results": {"caution": ["In this cell, as last relaxed in r²SCAN+rVV10 by our DFT code, boron has only two neighbours within 2 Å at 3 of 19 sites. The learned potential's fast quench often leaves such atoms, which a real glass needn't have. In r²SCAN+rVV10, cells with them typically have a harmonic mode at 1,800 to 2,100 cm⁻¹, which cells without them lack."]}, "run_times": ["r²SCAN+rVV10 relaxation, perturbation theory with a field and Allen–Feldman sums in our DFT code (103 atoms): 357 s on 16 vCPUs (AMD EPYC)."]}